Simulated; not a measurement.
{"formula": "Hf4V2In5", "space_group": "P2/m", "property": "relaxed structure and formation energy", "method": {"name": "r²SCAN", "program": "dft", "known_error": "On magnetic metals in our tests, it missed measured formation enthalpies by 0.08 eV per atom and volumes by 2% on average. Its competing phases and elements may have used any of our builds. Put on one zero, their energies agreed within 0.13 meV per atom in nine of ten, but about one magnetic run in fifty ended in another state."}, "notes": ["A learned potential took the relaxation's first steps, and DFT finished it. No distortion of lower symmetry was looked for, except any that an order of spins or orbitals brings, so the crystal may be unstable against one.", "The values with spin–orbit coupling rest on a further run, with no atom moved and the spins started along c. All the others leave it out.", "The hull is built from a list of measured and predicted phases of these elements, in the same method. Most of those were relaxed by a learned potential and then loosely by DFT, which in a few left the potential's cell as it was.", "In our tests the cohesive energies of 22 transition metals missed by 0.4 eV per atom on average, and a compound carries its elements' errors in proportion.", "The states at the Fermi level are averaged over about 0.1 eV.", "A label such as Hf1 counts that element's sites, in the structure's order.", "The formation energy is relative to hcp Hf, bcc V and tetragonal In.", "Our list of phases has no other structure of this formula, so none was compared.", "r²SCAN can give a metal moments that are too large, or that the real one lacks, and can choose the wrong order."], "structure": {"cell": {"a": 7.681, "b": 3.247, "c": 9.379, "beta": 95.3}, "sites": [["Hf", "2m", 0.269, 0, 0.5652], ["Hf", "2m", 0.3149, 0, 0.1418], ["V", "2n", 0.4318, 0.5, 0.3732], ["In", "1b", 0, 0.5, 0], ["In", "2n", 0.0495, 0.5, 0.3253], ["In", "2n", 0.3435, 0.5, 0.8591]], "relaxed_in": "r²SCAN", "before_relaxation": {"source": "a calculated one from the Alexandria database", "space_group": "P2/m", "cell": {"a": 7.797, "b": 3.249, "c": 9.25, "beta": 96.61}, "sites": [["Hf", "2m", 0.2629, 0, 0.5723], ["Hf", "2m", 0.3161, 0, 0.1573], ["V", "2n", 0.4373, 0.5, 0.3872], ["In", "1b", 0, 0.5, 0], ["In", "2n", 0.0505, 0.5, 0.3276], ["In", "2n", 0.3468, 0.5, 0.8649]]}}, "values": {"formation_energy_eV_per_atom": -0.168, "energy_above_hull_meV_per_atom": 42, "cohesive_energy_eV_per_atom": 4.42, "band_gap_eV": 0.0, "states_at_fermi_level_per_eV_per_atom": 0.42, "unenhanced_sommerfeld_coefficient_mJ_per_K2_per_mol_of_atoms": 0.99, "density_g_per_cm3": 9.91, "volume_Å3_per_atom": 21.17, "magnetic_order": "antiferromagnetic", "kind_of_order_is_decided_in_this_method": true, "net_moment_μB_per_formula_unit": 0.0, "formation_energy_with_spin_orbit_eV_per_atom": -0.171, "band_gap_with_spin_orbit_eV": 0.0, "states_at_fermi_level_with_spin_orbit_per_eV_per_atom": 0.42, "dimensions_of_bonding": 3, "is_polar": false, "nearest_neighbours_Å": {"V–V": 2.51, "Hf–V": 2.79, "V–In": 2.9, "In–In": 3.04}, "neighbours": {"Hf1": "4 V (2 at 2.80 and 2 at 2.83 Å), 6 In (2 at 3.14, 2 at 3.18 and 2 at 3.20 Å) and 2 Hf at 3.25 Å", "Hf2": "2 V at 2.79 Å (71° apart), 8 In at 3.09 to 3.22 Å and 2 Hf at 3.25 Å", "V": "3 V (1 at 2.51 and 2 at 3.25 Å), 6 Hf (2 at 2.79, 2 at 2.80 and 2 at 2.83 Å) and 2 In at 2.90 and 2.93 Å", "In1": "6 In (2 at 3.04, 2 at 3.06 and 2 at 3.25 Å) and 4 Hf at 3.11 Å", "In2": "1 V at 2.93 Å, 5 In at 3.04 to 3.43 Å and 6 Hf (2 at 3.14, 2 at 3.18 and 2 at 3.22 Å)", "In3": "1 V at 2.90 Å, 5 In at 3.06 to 3.40 Å and 6 Hf (2 at 3.09, 2 at 3.13 and 2 at 3.20 Å)"}, "lowest_mixture_of_other_formulas": [{"formula": "HfIn", "space_group": "P4/mmm", "share_of_atoms": 0.606, "formation_energy_eV_per_atom": -0.257, "structure_is_by_analogy": true}, {"formula": "Hf2In5", "space_group": "P4/mbm", "share_of_atoms": 0.212, "formation_energy_eV_per_atom": -0.251, "structure_is_from": "the Materials Project"}, {"formula": "V", "share_of_atoms": 0.182}], "energy_above_that_mixture_meV_per_atom": 42}, "run_times": {"relaxation_and_ground_state": ["The learned potential PET-OMat, first guess at the structure, which DFT may not use (11 atoms): 8 s on 4 vCPUs (Intel Xeon).", "r²SCAN single point, 3 runs (11 atoms): from 13 s (180 k-points, light settings) to 26 s (48 k-points, spin-polarised) on 4 vCPUs (Intel Xeon), summing to 64 s.", "r²SCAN single point, 37 runs (spin-polarised): from 9 s (11 atoms, 240 k-points, light settings) to 93 s (22 atoms, 240 k-points) on 16 vCPUs, summing to 20 min.", "r²SCAN relaxation, 6 runs (spin-polarised): from 40 s (11 atoms, 160 k-points, 9 steps) to 2.5 min (22 atoms, 100 k-points, 9 steps) on 16 vCPUs, summing to 8.9 min.", "r²SCAN single point with band energies (22 atoms, 240 k-points, bands at 154 k-points, spin-polarised): 2.6 min on 16 vCPUs (AMD EPYC).", "r²SCAN single point with density of states (22 atoms, 45 k-points, 360-point k-mesh for the density of states, spin-polarised): 69 s on 16 vCPUs (AMD EPYC).", "r²SCAN+SOC single point with density of states (22 atoms, 45 k-points, 360-point k-mesh for the density of states): 4.1 min on 16 vCPUs (Intel Xeon).", "Together these used 9.8 vCPU-hours."]}}